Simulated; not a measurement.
{"formula": "CaCm(PO4)2", "space_group": "P-1", "property": "relaxed structure and formation energy", "method": {"name": "r²SCAN", "program": "dft", "known_error": "On compounds of Pa to Cm in our tests, with or without rVV10, it missed over 50 measured formation enthalpies by 0.07 to 0.08 eV per atom and 147 volumes by 2.2% on average."}, "notes": ["DFT took every step of the relaxation. No distortion of lower symmetry was looked for, except any that an order of spins or orbitals brings, so the crystal may be unstable against one.", "The values with spin–orbit coupling rest on a further run, with no atom moved and the spins started along c. All the others leave it out. With Pa to Cm we haven't tested the coupling's effect on the formation energy against measurement, and it can differ much between functionals and between programs.", "The hull is built from a list of measured and predicted phases of these elements, in the same method. Most of those were relaxed by a learned potential and then loosely by DFT, which in a few left the potential's cell as it was.", "In our tests the cohesive energies of Th to Cm missed by up to 1 eV per atom.", "The density takes Cm's mass number as 247.", "The states at the Fermi level are averaged over about 0.1 eV.", "A label such as P1 counts that element's sites, in the structure's order.", "Our list of phases has no other structure of this formula, so none was compared.", "Nearly all the compounds of Cm from which the hull is built are copies of like elements' compounds, so a missing competing phase is likelier than usual.", "A partly filled 5f shell has several states in r²SCAN, and a calculation can end in one that is up to 0.1 eV per atom above the lowest, with another gap and another ranking of the magnetic orders.", "The moments on curium are the spins alone, without the orbital moment, which opposes the spin and is usually as large or larger. The real moments on curium, and their order, may be quite different, or they may vanish.", "Curium has no stable isotope, so this crystal is radioactive.", "r²SCAN can choose the wrong magnetic order in a metal."], "structure": {"cell": {"a": 6.385, "b": 6.643, "c": 6.898, "alpha": 88.9, "beta": 88.74, "gamma": 76.45}, "sites": [["Ca", "2i", 0.0887, 0.2218, 0.1482], ["Cm", "2i", 0.3913, 0.2748, 0.6645], ["P", "2i", 0.1157, 0.6964, 0.3403], ["P", "2i", 0.3916, 0.8012, 0.8347], ["O", "2i", -0.0054, 0.3872, 0.8256], ["O", "2i", 0.0607, 0.2434, 0.5019], ["O", "2i", 0.2014, 0.9811, 0.8866], ["O", "2i", 0.22, 0.8751, 0.2804], ["O", "2i", 0.2946, 0.6165, 0.7969], ["O", "2i", 0.3148, 0.532, 0.4088], ["O", "2i", 0.4359, 0.25, 0.0091], ["O", "2i", 0.5019, 0.1231, 0.3477]], "relaxed_in": "r²SCAN", "before_relaxation": {"source": "a guess, made by putting other elements into another crystal's structure, with its cell estimated from like compounds, by learned potentials and a fit to DFT's volumes", "space_group": "P-1", "cell": {"a": 6.322, "b": 6.628, "c": 6.865, "alpha": 89.25, "beta": 89.51, "gamma": 76.19}, "sites": [["Ca", "2i", 0.0904, 0.2142, 0.1501], ["Cm", "2i", 0.3892, 0.2745, 0.6687], ["P", "2i", 0.1154, 0.6945, 0.3408], ["P", "2i", 0.3917, 0.8, 0.8328], ["O", "2i", 0.0012, 0.3883, 0.8239], ["O", "2i", 0.0646, 0.2341, 0.5065], ["O", "2i", 0.1953, 0.978, 0.8784], ["O", "2i", 0.2339, 0.8626, 0.2785], ["O", "2i", 0.3049, 0.6083, 0.7936], ["O", "2i", 0.3108, 0.5245, 0.4153], ["O", "2i", 0.4356, 0.2441, 0.0064], ["O", "2i", 0.4984, 0.1211, 0.348]]}}, "values": {"formation_energy_eV_per_atom": -2.876, "energy_above_hull_meV_per_atom": 80, "cohesive_energy_eV_per_atom": 5.82, "band_gap_eV": 0.0, "states_at_fermi_level_per_eV_per_atom": 0.41, "unenhanced_sommerfeld_coefficient_mJ_per_K2_per_mol_of_atoms": 0.97, "density_g_per_cm3": 5.57, "volume_Å3_per_atom": 11.85, "magnetic_order": "ferromagnetic", "kind_of_order_is_decided_in_this_method": true, "net_moment_μB_per_formula_unit": 6.0, "formation_energy_with_spin_orbit_eV_per_atom": -2.88, "band_gap_with_spin_orbit_eV": 0.0, "states_at_fermi_level_with_spin_orbit_per_eV_per_atom": 0.41, "dimensions_of_bonding": 3, "is_polar": false, "nearest_neighbours_Å": {"P–O": 1.53, "Cm–O": 2.4, "Ca–O": 2.42}, "neighbours": {"Ca": "9 O (8 at 2.42 to 2.55 and 1 at 2.93 Å) [1 more O at 3.35 Å]", "Cm": "10 O at 2.40 to 2.92 Å", "P1 and P2": "4 O at 1.53 to 1.55 Å", "O1 and O3": "1 P at 1.53 to 1.54 Å, 2 Ca at 2.42 to 2.55 Å and 1 Cm at 2.69 to 2.92 Å", "O2, O4, O5 and O7": "1 P at 1.53 to 1.54 Å, 1 Ca at 2.43 to 2.46 Å and 1 Cm at 2.40 to 2.48 Å", "O6": "1 P at 1.55 Å and 2 Cm at 2.41 and 2.55 Å", "O8": "1 P at 1.55 Å, 2 Cm at 2.44 and 2.57 Å and 1 Ca at 2.93 Å"}, "shortest_distances_of_other_pairs_Å": {"Ca–P": 3.11, "Cm–P": 3.2, "Ca–Cm": 3.87}, "lowest_mixture_of_other_formulas": [{"formula": "CmPO4", "space_group": "P2_1/c", "share_of_atoms": 0.5, "formation_energy_eV_per_atom": -3.157, "structure_is_by_analogy": true}, {"formula": "Ca2P2O7", "space_group": "P4_1", "share_of_atoms": 0.458, "formation_energy_eV_per_atom": -3.003}, {"formula": "O2", "space_group": "C2/m", "share_of_atoms": 0.042, "formation_energy_eV_per_atom": -0.028, "structure_is_from": "the Materials Project"}], "energy_above_that_mixture_meV_per_atom": 80}, "notes_on_the_results": {"notes": ["Through its 9 O, Ca shares a face with 1 Cm, edges with 2 Ca, 3 Cm and 2 P, and corners with 1 Cm and 5 P. Through its 10 O, Cm shares a face with 1 Ca, edges with 3 Ca, 2 Cm and 3 P, and corners with 1 Ca and 4 P. Through its 4 O, P1 shares edges with 2 Cm, and corners with 4 Ca and 1 Cm. Through its 4 O, P2 shares edges with 2 Ca and 1 Cm, and corners with 1 Ca and 3 Cm.", "The formation energy is relative to fcc Ca, antiferromagnetic distorted double hcp Cm, black P (measured enthalpies usually start from red P or else from white P, which lies higher) and O₂ molecules.", "The relaxed crystal is itself among the listed phases, one built by analogy with a form of CaNpP₂O₈.", "Its Fermi level lies about 0.2 eV below a gap of about 3.7 eV, with 2 holes between them for every 24 atoms. r²SCAN puts the filled 5f levels of curium too high and the empty ones too low, which can close a gap, and then makes its magnetic order unreliable. Such salts are usually insulators, so the real crystal may well have a gap."]}, "run_times": {"relaxation_and_ground_state": ["r²SCAN single point, 25 runs (spin-polarised): from 20 s (24 atoms, 36 k-points) to 6.4 min (48 atoms, 160 k-points) on 16 vCPUs, summing to 41 min.", "r²SCAN single point (96 atoms, 96 k-points, spin-polarised): 18 min on 32 vCPUs (Intel Xeon).", "r²SCAN relaxation, 4 runs (spin-polarised): from 6.5 min (24 atoms, 144 k-points, 10 steps) to 49 min (96 atoms, 36 k-points, 7 steps) on 16 vCPUs, summing to 83 min.", "r²SCAN single point with band energies, 2 runs (24 atoms, 384 k-points, spin-polarised): 5.8 min (bands at 52 k-points) and 7.5 min (bands at 394 k-points) on 16 vCPUs (Intel Xeon).", "r²SCAN single point with density of states (24 atoms, 72 k-points, 576-point k-mesh for the density of states, spin-polarised): 1.9 min on 16 vCPUs (Intel Xeon).", "r²SCAN+SOC single point with density of states (24 atoms, 72 k-points, 576-point k-mesh for the density of states): 27 min on 16 vCPUs (Intel Xeon).", "Together these used 54 vCPU-hours."]}}